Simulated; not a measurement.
{"material": "amorphous SiO₂/largely crystalline HfO₂ with an oxide layer of 75% Pm and 25% Eu", "family": "dipole layers between amorphous silica and largely crystalline hafnia", "design": {"dopant": "Eu", "codopant": "Pm", "share": 75}, "added_cations_1e14_per_cm2": {"Eu": 1.81, "Pm": 5.44}, "method": "Learned potentials made this structure. NEP89 quenched the two films, and PET-MAD relaxed them, and then, with every mass set to 25 u, melted the middle of the stack at 5000 K, held it at 3200 K for 4.5 ps, cooled it to 1400 K in 9 ps and then to 100 K, and relaxed it. r²SCAN in VASP at 420 eV (PAW, Γ point, dipole correction) then relaxed it for up to 12 steps, towards 0.12 eV/Å. Atoms tagged 0 stayed where the potentials put them, and those tagged 2 moved as one body. A threshold shift is the vacuum step of a blank, which is the same stack with a layer of HfO₂, less this stack's. The learned potential is poor for open 4f shells, so it melted Y in place of Eu, and only the DFT relaxation tells the two apart. There Eu is trivalent, with its 4f electrons held in the core, so their levels are left out of the gap. The learned potential is poor for open 4f shells, so it melted La in place of Pm, and only the DFT relaxation tells the two apart. There Pm is trivalent, with its 4f electrons held in the core, so their levels are left out of the gap. Our DFT code has no PAW file of Eu, Gd or Yb with 4f in the core, so VASP calculated these cells. The undoped ones are our DFT code's.", "check_against_measurements": "This method missed its check: for six elements, differences between mean shifts were 0.32 V off, where 0.25 was allowed and predicting no change gives 0.44. That supports a large change's direction, and not its size. The other quantities are unchecked. No measured shift was compared for Eu. No measured shift was compared for Pm.", "limits": "There is no silicon channel, gate metal or fixed charge, and the layer was put at the interface by hand. The potentials have no explicit long-range electrostatics. PET-MAD's energies favour large dipoles more than r²SCAN's do, so it probably exaggerates differences between layers. The slab's free faces can set its gap. The melt's height is fixed by an assumed volume for each oxide, which the added thickness mostly repeats.", "note": "This is one small glass. Its step scatters from glass to glass by 0.6 to 1.2 V, depending on the layer, so only the mean of many is a prediction. A state's shares are of its weight inside VASP's PAW spheres, and another division would give other shares.", "caution": "Some of these results are doubtful; see the notes after them.", "zero_of_the_shifts": "The blank only adds HfO₂ to HfO₂, which should shift nothing, yet its vacuum step lies 0.26 ± 0.05 V from that of the stack with no layer, for an unknown cause. So the zero of these shifts is unsure by about that much, and those from the blank were mostly more negative than the measured ones.", "threshold_shift_of_all_cells_V": {"mean": -0.5, "standard_error": 0.063, "cells": 128, "mean_from_the_stack_with_no_layer": -0.236}, "r2SCAN": {"vacuum_step_hafnia_less_silica_eV": -0.639, "slab_gap_eV": 4.281, "highest_filled_state_shares": {"Si": 0.0, "O": 0.9, "Hf": 0.04, "Pm": 0.02, "Eu": 0.04}, "lowest_empty_state_shares": {"Si": 0.02, "O": 0.14, "Hf": 0.25, "Pm": 0.49, "Eu": 0.1}, "threshold_shift_V": -1.274, "largest_force_left_eV_per_angstrom": 0.057, "dopants": {"Eu": {"effective_coordination_number": 5.66, "oxygen_bond_angstrom": 2.326, "share_of_its_oxygens_on_Si": 0.27, "share_of_its_oxygens_on_Hf": 0.64}, "Pm": {"effective_coordination_number": 5.07, "oxygen_bond_angstrom": 2.356, "share_of_its_oxygens_on_Si": 0.56, "share_of_its_oxygens_on_Hf": 0.44}}, "Si_O_Si_bridges": 41, "oxygens_on_one_Si": 14, "O_O_bonds": 0}, "structure_from_the_learned_potentials": {"cell_angstrom": [10.5, 10.5, 29.0], "elements": "Si Si O O O O Si Si O Si Si Si O O Si O O O O O Si Si Si O Si Si O O Si Si O Si O O O O O Si Si O O O O O O O O O O O Si O Si O O O Si O O O Si O O O O O O O O Si Si O O O O O O O O Hf Hf O Hf Hf O O Hf O O Hf Hf O O O Hf O O O O O O O Hf O O Hf Hf Hf Hf O O Hf Hf O O O Hf Hf O O O O O O Hf O O Hf Hf O O O O Hf O O Hf O O O Hf O Hf O O O Pm Eu O Pm Pm O O O O O Pm O O O Pm Eu O Pm", "tags": "01010001011101111101010101100000111011110001101110110101101000011001101012222211222222211221121212121111111222211221222111212212121221111122111111111111111111111111", "positions_angstrom": [[0.085, 1.847, 6.116], [1.085, 8.199, 9.167], [5.733, 1.923, 8.778], [2.471, 4.259, 11.711], [9.48, 2.924, 5.485], [9.494, 8.159, 6.056], [8.336, 3.964, 6.112], [8.316, 10.1, 11.144], [6.788, 7.422, 5.826], [3.903, 4.227, 11.014], [6.932, 1.645, 9.775], [2.112, 10.325, 11.311], [6.843, 3.628, 5.537], [9.891, 5.222, 12.293], [4.889, 7.632, 13.849], [4.701, 5.584, 10.7], [7.032, 2.747, 10.956], [8.514, 8.796, 10.261], [8.656, 5.58, 6.007], [5.842, 8.793, 14.448], [0.212, 9.227, 6.407], [6.456, 3.29, 12.392], [4.4, 2.756, 8.383], [0.006, 2.234, 12.738], [8.275, 7.118, 6.488], [8.754, 7.335, 9.626], [1.44, 9.225, 10.363], [4.267, 8.167, 5.045], [3.259, 9.254, 5.795], [3.869, 7.798, 8.163], [1.657, 8.867, 5.684], [5.261, 3.991, 5.798], [9.586, 0.562, 10.944], [8.101, 6.309, 10.706], [3.846, 3.473, 16.602], [4.216, 2.88, 5.173], [2.755, 7.16, 11.408], [2.576, 9.698, 14.214], [9.012, 7.388, 14.825], [3.708, 3.33, 9.687], [1.594, 2.156, 5.567], [10.28, 0.24, 5.92], [2.362, 7.375, 8.591], [4.667, 7.936, 9.578], [8.717, 8.968, 15.226], [8.092, 7.309, 8.108], [8.265, 1.533, 8.909], [1.531, 1.337, 10.928], [5.183, 7.764, 12.203], [3.715, 9.208, 7.365], [10.482, 1.898, 11.156], [8.052, 10.035, 12.722], [5.203, 6.975, 5.724], [8.31, 6.962, 13.399], [8.313, 3.641, 7.692], [0.231, 0.482, 18.106], [4.272, 7.147, 10.962], [0.012, 2.103, 7.717], [10.391, 7.153, 9.565], [4.516, 6.73, 7.163], [3.172, 1.799, 5.844], [5.078, 5.465, 5.098], [3.427, 1.845, 7.455], [0.143, 7.268, 14.699], [10.013, 3.03, 10.051], [3.462, 0.288, 5.287], [4.916, 3.97, 7.41], [3.327, 8.246, 13.998], [6.862, 0.217, 10.574], [9.313, 2.744, 8.586], [8.403, 5.767, 12.255], [0.502, 9.185, 8.025], [2.834, 2.644, 20.343], [4.175, 4.339, 22.143], [1.698, 2.584, 23.9], [4.507, 6.089, 23.954], [9.757, 2.582, 23.955], [1.698, 6.086, 23.901], [5.362, 10.375, 16.842], [1.401, 7.579, 16.424], [3.064, 9.586, 22.427], [6.947, 9.588, 23.899], [5.652, 7.835, 23.529], [0.4, 4.331, 23.53], [4.174, 0.837, 22.143], [1.647, 7.837, 21.942], [0.4, 7.832, 23.529], [0.1, 6.11, 19.7], [8.352, 6.607, 16.102], [0.403, 0.832, 23.53], [8.315, 9.585, 22.427], [0.09, 7.99, 17.989], [8.983, 4.088, 18.1], [9.427, 0.833, 22.142], [4.034, 9.792, 18.25], [6.897, 7.832, 21.942], [3.055, 1.039, 18.372], [1.698, 9.584, 23.9], [0.368, 9.528, 20.161], [6.949, 6.088, 23.902], [1.569, 9.489, 15.456], [2.884, 9.557, 20.23], [7.079, 3.966, 19.04], [0.389, 5.732, 16.876], [5.334, 7.506, 17.558], [1.566, 7.844, 19.779], [1.17, 4.442, 19.968], [3.063, 6.088, 22.428], [5.65, 0.835, 23.53], [4.506, 9.585, 23.954], [6.945, 2.584, 23.899], [9.386, 9.546, 18.79], [1.801, 4.353, 16.352], [9.758, 6.083, 23.952], [1.647, 4.335, 21.944], [5.118, 4.759, 19.027], [8.314, 2.582, 22.428], [8.314, 6.083, 22.427], [4.504, 2.589, 23.955], [5.734, 2.132, 18.777], [2.282, 4.332, 18.374], [8.635, 1.634, 15.874], [9.425, 4.331, 22.143], [7.898, 2.522, 20.255], [3.064, 2.588, 22.427], [6.897, 0.834, 21.943], [5.53, 9.694, 19.554], [5.649, 4.336, 23.531], [9.73, 2.208, 17.589], [6.894, 4.337, 21.944], [7.728, 5.807, 19.61], [1.647, 0.838, 21.942], [9.425, 7.834, 22.14], [9.214, 6.242, 18.036], [5.098, 6.216, 14.505], [2.691, 6.186, 20.336], [6.887, 0.739, 19.833], [2.81, 6.223, 16.17], [4.176, 7.837, 22.141], [9.757, 9.583, 23.954], [1.502, 0.845, 19.757], [0.347, 2.601, 19.534], [3.922, 3.091, 18.66], [8.169, 9.724, 20.38], [6.493, 2.176, 13.573], [8.105, 0.608, 18.189], [1.364, 6.078, 12.856], [6.81, 8.714, 16.506], [1.561, 10.052, 12.898], [2.393, 2.485, 13.258], [5.562, 10.444, 12.759], [2.621, 8.31, 18.005], [7.23, 4.676, 12.647], [8.053, 8.052, 18.284], [6.612, 4.011, 17.002], [3.691, 10.469, 11.403], [6.276, 2.007, 16.107], [4.815, 3.4, 12.129], [0.665, 2.695, 16.361], [1.919, 4.302, 14.355], [5.877, 7.243, 19.782], [4.946, 5.547, 16.566], [3.591, 0.465, 14.241], [9.678, 0.407, 14.318]]}, "structure_after_r2SCAN": {"cell_angstrom": [10.5, 10.5, 29.0], "elements": "Si Si O O O O Si Si O Si Si Si O O Si O O O O O Si Si Si O Si Si O O Si Si O Si O O O O O Si Si O O O O O O O O O O O Si O Si O O O Si O O O Si O O O O O O O O Si Si O O O O O O O O Hf Hf O Hf Hf O O Hf O O Hf Hf O O O Hf O O O O O O O Hf O O Hf Hf Hf Hf O O Hf Hf O O O Hf Hf O O O O O O Hf O O Hf Hf O O O O Hf O O Hf O O O Hf O Hf O O O Pm Eu O Pm Pm O O O O O Pm O O O Pm Eu O Pm", "tags": "01010001011101111101010101100000111011110001101110110101101000011001101012222211222222211221121212121111111222211221222111212212121221111122111111111111111111111111", "positions_angstrom": [[0.085, 1.847, 6.116], [1.087, 8.2, 9.164], [5.733, 1.923, 8.778], [2.427, 4.302, 11.642], [9.48, 2.924, 5.485], [9.494, 8.159, 6.056], [8.336, 3.964, 6.112], [8.29, 10.086, 11.138], [6.788, 7.422, 5.826], [3.879, 4.289, 10.985], [6.923, 1.606, 9.762], [2.13, 10.384, 11.233], [6.843, 3.628, 5.537], [9.886, 5.294, 12.315], [4.863, 7.803, 13.744], [4.687, 5.648, 10.71], [6.99, 2.657, 10.992], [8.484, 8.716, 10.363], [8.656, 5.58, 6.007], [5.81, 8.991, 14.313], [0.212, 9.227, 6.407], [6.399, 3.284, 12.382], [4.4, 2.756, 8.383], [-0.042, 2.144, 12.704], [8.275, 7.118, 6.488], [8.744, 7.304, 9.629], [1.484, 9.248, 10.322], [4.267, 8.167, 5.045], [3.259, 9.254, 5.795], [3.869, 7.798, 8.163], [1.657, 8.867, 5.684], [5.261, 3.991, 5.798], [9.575, 0.509, 10.833], [8.091, 6.206, 10.626], [3.682, 3.47, 16.409], [4.216, 2.88, 5.173], [2.729, 7.174, 11.464], [2.532, 9.836, 14.134], [8.896, 7.479, 14.655], [3.718, 3.372, 9.668], [1.594, 2.156, 5.567], [10.28, 0.24, 5.92], [2.362, 7.375, 8.591], [4.644, 7.968, 9.568], [8.682, 9.055, 15.118], [8.092, 7.309, 8.108], [8.256, 1.536, 8.891], [1.499, 1.382, 10.843], [5.163, 7.944, 12.112], [3.715, 9.208, 7.365], [10.429, 1.854, 11.112], [8.007, 10.213, 12.711], [5.203, 6.975, 5.724], [8.175, 7.039, 13.246], [8.313, 3.641, 7.692], [-0.117, 0.557, 17.908], [4.232, 7.208, 10.96], [0.012, 2.103, 7.717], [10.386, 7.168, 9.561], [4.516, 6.73, 7.163], [3.172, 1.799, 5.844], [5.078, 5.465, 5.098], [3.427, 1.845, 7.455], [0.032, 7.314, 14.481], [9.972, 3.039, 10.06], [3.462, 0.288, 5.287], [4.916, 3.97, 7.41], [3.32, 8.414, 13.936], [6.835, 0.156, 10.518], [9.313, 2.744, 8.586], [8.374, 5.765, 12.207], [0.502, 9.185, 8.025], [2.579, 2.682, 20.09], [3.889, 4.363, 21.863], [1.412, 2.608, 23.621], [4.221, 6.112, 23.675], [9.471, 2.605, 23.675], [1.412, 6.11, 23.622], [5.033, 10.532, 16.68], [1.204, 7.61, 16.214], [2.778, 9.609, 22.148], [6.661, 9.611, 23.619], [5.366, 7.858, 23.249], [0.115, 4.355, 23.25], [3.889, 0.86, 21.864], [1.361, 7.86, 21.662], [0.114, 7.856, 23.249], [-0.134, 6.169, 19.468], [8.253, 6.669, 15.918], [0.117, 0.856, 23.251], [8.029, 9.608, 22.148], [-0.145, 8.034, 17.746], [8.763, 4.173, 17.943], [9.141, 0.857, 21.863], [3.767, 9.784, 18.053], [6.611, 7.856, 21.662], [2.79, 1.052, 18.168], [1.412, 9.608, 23.621], [0.13, 9.56, 19.909], [6.663, 6.111, 23.622], [1.487, 9.585, 15.341], [2.623, 9.586, 19.973], [6.833, 4.022, 18.896], [0.232, 5.759, 16.707], [5.089, 7.685, 17.374], [1.307, 7.869, 19.538], [0.95, 4.509, 19.705], [2.778, 6.112, 22.148], [5.364, 0.859, 23.25], [4.22, 9.609, 23.675], [6.659, 2.608, 23.62], [9.152, 9.539, 18.566], [1.612, 4.368, 16.156], [9.472, 6.106, 23.673], [1.361, 4.359, 21.665], [4.896, 4.81, 18.865], [8.028, 2.606, 22.149], [8.028, 6.107, 22.148], [4.218, 2.612, 23.676], [5.515, 2.185, 18.556], [2.107, 4.37, 18.138], [8.342, 1.724, 15.758], [9.139, 4.355, 21.864], [7.7, 2.483, 19.945], [2.778, 2.611, 22.148], [6.611, 0.858, 21.664], [5.278, 9.699, 19.342], [5.363, 4.36, 23.251], [9.473, 2.316, 17.41], [6.608, 4.36, 21.665], [7.523, 5.828, 19.509], [1.361, 0.861, 21.663], [9.139, 7.858, 21.861], [9.01, 6.251, 17.827], [5.054, 6.366, 14.351], [2.399, 6.195, 20.08], [6.619, 0.726, 19.556], [2.57, 6.238, 15.806], [3.89, 7.861, 21.861], [9.471, 9.606, 23.674], [1.238, 0.894, 19.504], [0.13, 2.668, 19.279], [3.704, 3.118, 18.45], [7.931, 9.773, 20.131], [6.336, 2.162, 13.562], [7.683, 0.364, 17.847], [1.368, 6.014, 12.868], [6.669, 8.987, 16.434], [1.556, 10.166, 12.803], [2.33, 2.46, 13.034], [5.523, 10.546, 12.661], [2.394, 8.271, 17.792], [7.236, 4.634, 12.618], [7.814, 7.99, 18.184], [6.426, 4.075, 16.867], [3.702, 10.6, 11.315], [5.988, 2.086, 15.991], [4.768, 3.449, 12.104], [0.397, 2.768, 16.214], [1.777, 4.179, 14.192], [5.804, 7.328, 19.509], [4.761, 5.647, 16.408], [3.538, 0.629, 14.112], [9.51, 0.541, 14.31]]}, "notes_on_the_results": {"known_limit": "Where our DFT code holds a lanthanide's 4f shell in the core, it uses pslibrary's PAW files with an added f projector. That projector was set by agreement with VASP, so a repeat in VASP isn't wholly independent. "}, "run_times": ["melt and quench of 2 cells with the learned potential PET-MAD, 64 runs (164 atoms): 1,916 to 7,999 s each on 4 vCPUs (AMD EPYC, Intel Xeon).", "r²SCAN relaxation in VASP, 128 runs (164 atoms): 861 to 7,116 s each on 16 vCPUs (AMD EPYC, Intel Xeon).", "HSE06 single point in VASP, 4 runs (164 atoms): 1,146 to 2,007 s each on 16 vCPUs (AMD EPYC)."]}